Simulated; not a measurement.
{"formula": "Tl3YI6", "space_group": "C2", "property": "band gap", "method": {"name": "HSE06, without phonons or spin–orbit coupling, but for the values that name the coupling", "program": "dft", "known_error": "In our tests on ten halides of Tl or Pb, HSE06 without spin–orbit coupling missed the measured gap by 0.3 eV on average, either way."}, "notes": ["The change that spin–orbit coupling makes to the gap is from HSE06 made self-consistent with it.", "In our tests on five halides of Tl or Pb, HSE06's gap with the coupling was 0.4 to 1.0 eV narrower than the measured one.", "Coordinates of k are in the reciprocal axes of the conventional cell."], "structure": {"cell": {"a": 8.304, "b": 14.623, "c": 7.904, "beta": 112.82}, "sites": [["Tl", "2a", 0, 0, 0], ["Tl", "2a", 0, 0.3413, 0], ["Tl", "2b", 0, 0.8461, 0.5], ["Y", "2a", 0, 0.6691, 0], ["I", "4c", 0.2145, 0.6677, 0.763], ["I", "4c", 0.2436, 0.8137, 0.2461], ["I", "4c", 0.2358, 0.5255, 0.2515]], "relaxed_in": "r²SCAN+rVV10", "starting_structure": "a calculated one, made by putting other elements into a structure from the Materials Project or the Crystallography Open Database and relaxing it with the learned potential PET-OMat"}, "values": {"band_gap_eV": 3.27, "gap_type": "indirect", "valence_top_at": "zone-boundary point k = (0, 1, 0)", "conduction_bottom_at": "Γ", "least_direct_gap_eV": 3.48, "least_direct_gap_at": "zone-boundary point k = (0, 1, 0)", "band_gap_with_spin_orbit_eV": 2.88, "least_direct_gap_with_spin_orbit_eV": 3.07}, "ground_state": {"method": "r²SCAN+rVV10", "program": "dft", "energy_above_hull_meV_per_atom": 42, "band_gap_eV": 2.88, "band_gap_with_spin_orbit_eV": 2.49, "magnetic_order": "none"}, "notes_on_the_results": {"notes": ["The remaining notes are on the crystal's structure and ground state.", "Another structure of this formula, one built by analogy with a form of Tl₃BiI₆, in space group P2_1/c, lies 34 meV per atom below the crystal."]}, "run_times": {"this_property": ["HSE06 single point with band energies, 2 runs (10 atoms): 14 s (12 k-points, bands at 1 k-point) and 50 s (3×3×3 k-mesh, bands at 8 k-points) on 16 vCPUs (Intel Xeon).", "HSE06+SOC single point with band energies (10 atoms, 12 k-points, bands at 1 k-point): 87 s on 32 vCPUs (Intel Xeon).", "Together these used 63 vCPU-minutes."]}}